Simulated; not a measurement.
{"formula": "Th2Se5", "space_group": "Pbcn", "property": "point defect", "of": {"defect": "S on Se's site", "site": ["Se", "4c", 0, 0.7496, 0.25]}, "method": {"name": "HSE06 supercell at one k-point, with the atoms held where r²SCAN left them after a search in PBEsol, and corrected for its size", "program": "VASP 6.6.1, with our DFT code for the band gap and the permittivities, and pydefect 0.10.1 for the correction"}, "notes": ["An electron that might trap itself beside it wasn't sought. Only the nearest neighbours are listed, so longer bonds may be left out."], "caution": "Some of these results are doubtful; see the notes after them.", "values": {"host_band_gap_eV": 1.36, "stable_charges": [0], "transition_levels": []}, "structure": {"cell": {"a": 8.029, "b": 10.722, "c": 8.041}, "sites": [["Th", "8d", 0.262, 0.1471, -0.0129], ["Se", "4c", 0, 0.7496, 0.25], ["Se", "8d", 0.11, 0.1021, 0.3596], ["Se", "8d", 0.1325, 0.3927, 0.1162]], "relaxed_in": "r²SCAN", "starting_structure": "a measured one from the Crystallography Open Database"}, "ground_state": {"method": "r²SCAN", "program": "our DFT code", "energy_above_hull_meV_per_atom": 0, "magnetic_order": "none"}, "notes_on_the_results": {"notes": ["Charges from +2 to −2 were calculated, in a supercell of 56 atoms whose images lie 11.4 Å apart. There, at one mean-value k-point, away from Γ, VASP relaxed 18 defect structures with PBEsol, and then, with r²SCAN, the best at each charge that the defect held. A relaxation stops, often at its first step in the second functional, once it is predicted to gain under 4 meV more in the first or 8 meV in the second, and that gain is counted. One that runs out of steps may have up to 50 meV left. The size correction (after Kumagai and Oba) uses a static permittivity of 19 to 90 by axis. Of three sites it is on the one that is lowest at a charge of 0, by 0.08 and 0.09 eV in PBEsol. Its other charges were started only there, and on another site its levels may differ.", "VASP then ran HSE06 on one of the defect's structures and on the perfect cell, with the atoms held. Those are the states that were stable in r²SCAN or might become so, and the hybrid hasn't tested any other charge. The valence-band top is the perfect cell's highest level, moved by r²SCAN's step from its k-point to the true top, and the gap of 1.4 eV is HSE06's by our DFT code. These values leave out spin–orbit coupling, which narrows the ground state's gap by 0.03 eV.", "The defect is neutral at every Fermi level, with no level found in the gap. No positive state was found to be stable in the gap. No negative state was found to be stable in the gap.", "Counting from the valence-band top, the study from r²SCAN's energies, in the same gap, has no level in the gap.", "At a charge of 0, it has 4 Th at 2.99 Å and 8 Se at 3.54 Å, where Se had 4 Th at 3.05 Å and 8 Se at 3.48 to 3.63 Å.", "Much of the conduction-band bottom lies on Th, whose 5f levels r²SCAN misplaces, so the defect's levels are less sure than usual.", "The remaining notes are on the crystal's structure and ground state.", "At its size, the gap in r²SCAN is typically 20 to 40% too narrow, by our tests, and can be under half the real one."], "on_the_method": {"known_error": "This sort of defect wasn't checked systematically, but donors' levels deeper than 0.1 eV were 0.3 eV from measured ones on average, and anion vacancies' 0.5 eV."}}, "run_times": {"this_property": ["Our DFT code, r²SCAN single point (28 atoms, 3×3×3 k-mesh): 20 s on 4 vCPUs (Intel Xeon).", "Our DFT code, r²SCAN single point (28 atoms, 72 k-points): 17 s on 16 vCPUs (AMD EPYC).", "Our DFT code, HSE06 single point with band energies (28 atoms, 24 k-points, bands at 4 k-points): 80 min on 32 vCPUs (Intel Xeon).", "Our DFT code, r²SCAN single point with band energies (28 atoms, 36 k-points, bands at 4 k-points): 14 s on 16 vCPUs (AMD EPYC).", "Our DFT code, r²SCAN DFPT Γ-point phonons, permittivity and Born charges with their ground state (28 atoms, 36 k-points, 800-point k-mesh for the field's response in a reduced basis): 44 min on 32 vCPUs (Intel Xeon).", "pydefect, finite-size charge corrections, 15 runs: 2 to 3 s each on 4 vCPUs, summing to 35 s.", "Its runs, timed or not, include those on the perfect crystal, and the semilocal search for the defect's structures."]}}